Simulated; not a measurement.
{"material": "ZrO2 with Te on 6.25% of the cation sites, stress-free", "series": ["ZrO2 with 2 X on cation sites, in a cell of 32 formula units, stress-free: the element X changes", "Fluorite oxides with 2 Te on cation sites, in a cell of 32 formula units, stress-free: the host changes", "ZrO2 with n Te on cation sites, in a cell of 32 formula units, stress-free: the number n changes"], "method": "Plane-wave PAW DFT in our DFT code, with static nuclei, in a neutral periodic cell of 32 formula units, Zr30Te2O64. Structures were searched with the learned potential PET-MAD, which also proposed the steps, and relaxed on r²SCAN+rVV10's forces at the k-point (¼, ¼, ¼). Values in r²SCAN, PBEsol and LDA are each relaxed again in that functional, on its own lattice, and HSE06's are single points on the r²SCAN+rVV10 structures. Energies, gaps and charges are taken on four k-points that include Γ, after a search for lower electronic states, which also tries spin in the main method, and in the others if the gap is narrow. A gap is between the last filled and the first empty level there, a defect's included. The smooth cutoff is centred at 570 eV, or 510 eV in HSE06. The cell's edges are free and its angles held. The polar phase's long axis is a, its polar and spacer layers alternate along b, and its polar axis is c. Space groups are those of the pure oxides. The starting state was tested for a plateau by relaxing its atoms further, towards 0.001 eV/Å, and then its cell if they moved, and any fall of over 0.5 meV per formula unit was kept. The reversed states and any minimum on a route weren't tested so. The cations are in one fixed quasi-random arrangement. Coordinations are Hoppe's effective ones, with their weighted bond lengths. The dopants' and vacancies' sites aren't searched again in the reversed state, so it can differ in energy. Uniform reversal is a climbing elastic band on which the rows of anions along c are held in step, as is the ions' net shift along a and b. The atoms are otherwise free. A barrier is its top over the starting state. That top wasn't tested for a second unstable direction, so a lower way may lie beside it. The polarisation is half the charge that a reversal moves along c, by Berry phases. Those phases, and the images' and the reversed state's energies, are at (¼, ¼, ¼). The steepest slope is the field along c at which the band's own path would run downhill throughout. Nothing is relaxed in a field, so it only estimates the intrinsic coercive field. Real films switch by nuclei and moving walls, at lower fields. The free path holds no atoms, and its barrier depends on the cell's size. It was searched with PET-MAD, on which its way between the saddles rests. The other methods have only the saddle that is highest in the main one.", "known_errors": ["The checks against measurements give mean differences, for r²SCAN+rVV10 unless another method is named. Our marks were set beforehand. A value's is in brackets, and changes between compositions or stresses have to be within 50% of their size, with 80% going the right way.", "The polarisation by the tetragonal route, against spontaneous ones inferred from Y-doped HfO2 films: 12% off on 3 values (mark 20%). This met our marks.", "That polarisation, against √3 times the remanent one of (111) HfO2 films with Ce, Y or Zr: 2.1 times as large on 5 values (mark 20%); the changes are 46% off; 2 of 2 go the right way. This missed our marks. A remanent value counts only the part of a film that is polar and switches.", "The steepest slope of a uniform reversal's energy against its polarisation, on the route where it's least, against the coercive fields along c of (111) HfO2 films with Ce, Y or Zr: 7.7 times as large on 5 values (mark 50%). This missed our marks. Films switch by nuclei and moving walls.", "Barriers have no measured values. Other dopants weren't checked, nor the effects of vacancies or strain.", "VASP's r²SCAN+rVV10 differs by 4% on 22 barriers (of 74 meV per formula unit on average).", "In undoped crystals, on 24 barriers (of 106 meV per formula unit on average), the differences from the RPA are 5% for r²SCAN+rVV10, 7% for r²SCAN, 5% for PBEsol, 9% for LDA and 12% for HSE06.", "The free path is searched twice, the second time harder, and the lower sound one is kept. ", "Our DFT code warns that the Berry phases' mesh is coarse, but 2×2×4 k-points changed 15 polarisations by 0.3% at most.", "Another quasi-random arrangement of the dopants changed 48 uniform barriers by 11% on average, and 37 meV per formula unit at most."], "doubts": ["Some of these results are doubtful; see the notes after them."], "starting_state": {"r²SCAN+rVV10": {"a_b_c_A": [5.295, 5.076, 5.093], "volume_per_cation_site_A3": 34.22, "by_element": {"Te": {"coordination": 4.4, "bond_A": 2.051, "bader_charge_e": 2.48}, "Zr": {"coordination": 6.7, "bond_A": 2.149, "bader_charge_e": 2.69}, "O": {"coordination": 3.3, "bond_A": 2.143, "bader_charge_e": -1.34}}, "mean_anion_shifts_from_fluorite_A": {"tetragonal_along_a": 0.361, "polar_along_c": 0.28, "antipolar_along_c": 0.295}}, "gap_eV": {"r²SCAN+rVV10": 3.54, "HSE06": 4.43}}, "uniform_reversal": {"by the tetragonal structure": {"motion": "The threefold oxygens go back through their fluorite sites, and the same layers end polar.", "barrier_meV_per_formula_unit": {"r²SCAN+rVV10": 60.0, "r²SCAN": 57.9, "PBEsol": 54.3, "LDA": 50.5, "HSE06": 57.0}, "polarisation_uC_per_cm2": {"r²SCAN+rVV10": 49.8, "r²SCAN": 47.9, "PBEsol": 50.5, "LDA": 52.4}, "steepest_slope_as_a_field_there_and_back_MV_per_cm": {"r²SCAN+rVV10": [16.9, 17.7], "r²SCAN": [16.3, 17.2], "PBEsol": [15.7, 15.7], "LDA": [15.9, 15.9]}, "reversed_state's_energy_meV_per_formula_unit": {"r²SCAN+rVV10": 2.9, "r²SCAN": 3.1, "PBEsol": 2.3, "LDA": 2.1}, "r²SCAN+rVV10": {"tetragonal_minimum": "yes", "anions'_mean_travel_against_the_cations_A": 0.561, "effective_charge_of_an_anion_over_that_travel_e": -1.9, "images": {"charge_switched_uC_per_cm2": [0.0, 6.3, 12.1, 18.6, 27.5, 38.4, 50.7, 62.0, 71.6, 79.5, 87.5, 93.4, 99.5], "energy_meV_per_formula_unit": [0.0, 8.6, 28.7, 49.5, 60.0, 53.7, 47.5, 52.8, 57.6, 51.2, 31.9, 11.1, 2.9], "largest_force_left_eV_per_A": 0.08}}, "top": {"r²SCAN+rVV10": {"a_b_c_A": [5.262, 5.111, 5.115], "volume_per_cation_site_A3": 34.39, "by_element": {"Te": {"coordination": 4.4, "bond_A": 2.061, "bader_charge_e": 2.49}, "Zr": {"coordination": 6.3, "bond_A": 2.138, "bader_charge_e": 2.69}, "O": {"coordination": 3.1, "bond_A": 2.135, "bader_charge_e": -1.34}}, "mean_anion_shifts_from_fluorite_A": {"tetragonal_along_a": 0.305, "polar_along_c": 0.116, "antipolar_along_c": 0.102}}, "gap_eV": {"r²SCAN+rVV10": 3.63, "HSE06": 4.5}}}, "with the layers changing roles": {"motion": "The spacer layers turn polar as the polar ones turn into spacers. Halfway is the Pbcn structure, or the tetragonal one where the antipolar shift vanishes.", "barrier_meV_per_formula_unit": {"r²SCAN+rVV10": 118.4, "r²SCAN": 84.9, "PBEsol": 110.1, "HSE06": 66.0}, "HSE06_along_the_band": {"about": "The r²SCAN+rVV10 top is image 6, where the start is 0. HSE06 was run on each inner image whose r²SCAN+rVV10 energy over the start is positive and exceeds 80% of HSE06's at that top, and its highest counts as its top. Its own path wasn't relaxed.", "energy_by_image_meV_per_formula_unit": {"2": 33.1, "3": 56.8, "4": 66.0, "5": 63.9, "6": 58.1, "7": 63.7, "8": 65.7, "9": 56.6, "10": 32.8}}, "another_way": "In r²SCAN+rVV10 this band keeps an antipolar shift halfway, as the Pbcn structure does. A second band to the same state, begun by the tetragonal structure, has a barrier of 59.7 meV per formula unit. So this route's other values aren't for the lowest way to that state.", "polarisation_uC_per_cm2": {"r²SCAN+rVV10": 49.5, "r²SCAN": 47.7, "PBEsol": 50.4, "LDA": 52.2}, "steepest_slope_as_a_field_there_and_back_MV_per_cm": {"r²SCAN+rVV10": [16.3, 16.4], "r²SCAN": [13.7, 13.7], "PBEsol": [15.9, 16.0]}, "reversed_state's_energy_meV_per_formula_unit": {"r²SCAN+rVV10": 0.0, "r²SCAN": 0.0, "PBEsol": 0.0, "LDA": 0.0}, "no_field": "In LDA the band takes another way, or is too irregular for one.", "antipolar_shift_near_halfway_A": {"r²SCAN+rVV10": 0.35, "r²SCAN": 0.37, "PBEsol": 0.34, "LDA": 0.01}, "r²SCAN+rVV10": {"anions'_mean_travel_against_the_cations_A": 0.559, "effective_charge_of_an_anion_over_that_travel_e": -1.89, "images": {"charge_switched_uC_per_cm2": [0.0, 9.5, 20.9, 31.8, 40.4, 46.6, 49.6, 52.7, 58.9, 67.5, 78.2, 89.6, 99.1], "energy_meV_per_formula_unit": [0.0, 13.7, 49.0, 85.0, 106.7, 115.7, 118.6, 115.9, 106.9, 85.1, 49.0, 13.6, 0.0], "largest_force_left_eV_per_A": 0.07}}, "top": {"r²SCAN+rVV10": {"a_b_c_A": [5.635, 5.046, 5.202], "volume_per_cation_site_A3": 36.98, "by_element": {"Te": {"coordination": 5.7, "bond_A": 2.13, "bader_charge_e": 2.5}, "Zr": {"coordination": 5.8, "bond_A": 2.097, "bader_charge_e": 2.7}, "O": {"coordination": 2.9, "bond_A": 2.099, "bader_charge_e": -1.34}}, "mean_anion_shifts_from_fluorite_A": {"tetragonal_along_a": 0.529, "polar_along_c": 0.0, "antipolar_along_c": 0.347}}, "gap_eV": {"r²SCAN+rVV10": 3.43, "HSE06": 4.26}}}, "across the cation planes": {"motion": "The threefold oxygens go on through a plane of cations, by the Pbcm structure. That moves charge the opposite way to the other two routes.", "barrier_meV_per_formula_unit": {"r²SCAN+rVV10": 145.7, "r²SCAN": 155.1, "PBEsol": 146.1, "LDA": 145.3, "HSE06": 173.5}, "polarisation_uC_per_cm2": {"r²SCAN+rVV10": 69.7, "r²SCAN": 70.9, "PBEsol": 69.5, "LDA": 69.4}, "steepest_slope_as_a_field_there_and_back_MV_per_cm": {"r²SCAN+rVV10": [15.2, 16.0], "r²SCAN": [15.9, 17.1], "PBEsol": [15.7, 15.6], "LDA": [16.0, 15.5]}, "reversed_state's_energy_meV_per_formula_unit": {"r²SCAN+rVV10": 0.1, "r²SCAN": 0.1, "PBEsol": 0.0, "LDA": 0.0}, "r²SCAN+rVV10": {"anions'_mean_travel_against_the_cations_A": 0.714, "effective_charge_of_an_anion_over_that_travel_e": -2.08, "images": {"charge_switched_uC_per_cm2": [0.0, 7.8, 18.7, 33.6, 51.0, 70.1, 88.9, 106.7, 121.3, 131.7, 139.3], "energy_meV_per_formula_unit": [0.0, 8.8, 38.0, 85.9, 130.0, 145.6, 131.6, 85.2, 35.8, 8.4, 0.1], "largest_force_left_eV_per_A": 0.07}}, "top": {"r²SCAN+rVV10": {"a_b_c_A": [5.319, 5.009, 5.042], "volume_per_cation_site_A3": 33.59, "by_element": {"Te": {"coordination": 4.9, "bond_A": 2.09, "bader_charge_e": 2.47}, "Zr": {"coordination": 6.1, "bond_A": 2.129, "bader_charge_e": 2.67}, "O": {"coordination": 3.0, "bond_A": 2.115, "bader_charge_e": -1.33}}, "mean_anion_shifts_from_fluorite_A": {"tetragonal_along_a": 0.372, "polar_along_c": 0.648, "antipolar_along_c": 0.666}}, "gap_eV": {"r²SCAN+rVV10": 3.65, "HSE06": 4.5}}}}, "easiest_uniform_route": {"r²SCAN+rVV10": "with the layers changing roles or by the tetragonal structure (within 2 meV)", "note": "r²SCAN+rVV10 counts the second band with the layers changing roles. The other methods have only the first bands."}, "lowest_free_path_found": {"search": "PET-MAD relaxed 14 paths, towards 3 reversed states. The one that was kept, by its r²SCAN+rVV10 top, began as the route across the cation planes, taken by single rows of oxygen. It has 4 high summits in PET-MAD, of which r²SCAN+rVV10 refined 2. No path began from the second, lower band with the layers changing roles, which might have led to a lower one.", "barrier_meV_per_formula_unit": {"r²SCAN+rVV10": 49.4, "r²SCAN": 52.4, "PBEsol": 48.9, "LDA": 49.7, "HSE06": 57.8}, "PET-MAD": {"deepest_well_on_the_way_under_both_polar_states_meV_per_formula_unit": 5}, "r²SCAN+rVV10": {"barrier_eV_per_cell": 1.58, "barrier_over_the_lowest_uniform_one": 0.83, "rows_of_oxygen_at_the_top": {"under a fifth of the way": 0, "on their way": 3, "over four fifths of the way": 5}}, "top": {"r²SCAN+rVV10": {"a_b_c_A": [5.292, 5.048, 5.096], "volume_per_cation_site_A3": 34.04, "by_element": {"Te": {"coordination": 4.7, "bond_A": 2.068, "bader_charge_e": 2.47}, "Zr": {"coordination": 6.6, "bond_A": 2.146, "bader_charge_e": 2.69}, "O": {"coordination": 3.3, "bond_A": 2.139, "bader_charge_e": -1.34}}, "mean_anion_shifts_from_fluorite_A": {"tetragonal_along_a": 0.312, "polar_along_c": 0.825, "antipolar_along_c": 0.804}}, "gap_eV": {"r²SCAN+rVV10": 3.57, "HSE06": 4.46}}}, "changes": {"from": "ZrO2, stress-free", "the barrier to uniform reversal by the tetragonal structure, in meV per formula unit": {"r²SCAN+rVV10": 17.8, "r²SCAN": 17.1, "PBEsol": 12.8, "LDA": 11.5, "HSE06": 15.9, "methods_agree_on_the_sign": "yes"}, "the barrier to uniform reversal with the layers changing roles, in meV per formula unit": {"r²SCAN+rVV10": 9.3, "r²SCAN": 5.7, "PBEsol": 2.1, "HSE06": 6.5, "methods_agree_on_the_sign": "yes among these, but there is no value in LDA", "note": "The other case's record lists a doubt on this."}, "the barrier to uniform reversal across the cation planes, in meV per formula unit": {"r²SCAN+rVV10": 16.6, "r²SCAN": 12.7, "PBEsol": 11.3, "LDA": 14.6, "HSE06": 9.7, "methods_agree_on_the_sign": "yes"}, "the barrier on the lowest free path found, in meV per formula unit": {"r²SCAN+rVV10": 7.2, "r²SCAN": 11.6, "PBEsol": 7.3, "LDA": 11.4, "HSE06": 16.9, "methods_agree_on_the_sign": "yes", "note": "The two paths lead to different reversed states, by different routes, which the methods can rank differently. The two paths differ in kind, as only one has its rows in step at its top."}, "the polarisation that reverses by the tetragonal structure, in μC/cm²": {"r²SCAN+rVV10": -3.9, "r²SCAN": -3.8, "PBEsol": -4.0, "LDA": -4.0, "methods_agree_on_the_sign": "yes"}, "the polarisation that reverses across the cation planes, in μC/cm²": {"r²SCAN+rVV10": 3.2, "r²SCAN": 3.1, "PBEsol": 3.3, "LDA": 3.3, "methods_agree_on_the_sign": "yes"}}, "r²SCAN+rVV10_structure_at_the_top_by_the_tetragonal_structure": {"cell_A": [[10.523, 0.0, 0.0], [0.0, 10.223, 0.0], [0.0, 0.0, 10.23]], "fractional_positions": {"Te": "0.9888 0.9826 0.0300; 0.2296 0.4884 0.2580", "Zr": "0.0043 0.0018 0.5094; 0.9935 0.2450 0.2663; 0.9918 0.2396 0.7629; 0.0050 0.5083 0.0075; 0.0028 0.4961 0.5196; 0.9992 0.7400 0.2717; 0.9994 0.7459 0.7552; 0.2468 0.0072 0.2624; 0.2426 0.0054 0.7585; 0.2604 0.2370 0.0010; 0.2611 0.2473 0.5175; 0.2427 0.5027 0.7673; 0.2629 0.7485 0.0095; 0.2563 0.7478 0.5117; 0.5099 0.0037 0.0092; 0.5056 0.0050 0.5092; 0.4907 0.2531 0.2612; 0.4960 0.2495 0.7598; 0.5075 0.5084 0.0088; 0.5083 0.5136 0.5055; 0.4923 0.7516 0.2617; 0.4932 0.7469 0.7575; 0.7376 0.0121 0.2605; 0.7403 0.0076 0.7558; 0.7584 0.2501 0.0068; 0.7531 0.2528 0.5090; 0.7448 0.5066 0.2586; 0.7410 0.5053 0.7562; 0.7566 0.7437 0.0066; 0.7582 0.7505 0.5082", "O": "0.1491 0.1464 0.1426; 0.0971 0.1195 0.3802; 0.1436 0.1245 0.6245; 0.1251 0.1483 0.8700; 0.0770 0.4084 0.1776; 0.1531 0.3740 0.4083; 0.0871 0.3869 0.6659; 0.1682 0.4012 0.9296; 0.1448 0.6380 0.1342; 0.1007 0.6253 0.3954; 0.1468 0.6302 0.6391; 0.1025 0.6313 0.8838; 0.0876 0.8890 0.1607; 0.1570 0.8781 0.3989; 0.0898 0.8845 0.6504; 0.1674 0.8834 0.8981; 0.3986 0.1218 0.1351; 0.3502 0.1282 0.3848; 0.3960 0.1189 0.6357; 0.3632 0.1082 0.8848; 0.3271 0.3584 0.1587; 0.4109 0.3672 0.4125; 0.3328 0.3543 0.6683; 0.4156 0.3582 0.9110; 0.4040 0.6296 0.1323; 0.3706 0.6369 0.4003; 0.3954 0.6098 0.6468; 0.3555 0.6155 0.8901; 0.3381 0.8705 0.1490; 0.4053 0.8826 0.3925; 0.3416 0.8620 0.6511; 0.4200 0.8574 0.9064; 0.6447 0.1403 0.1381; 0.6002 0.1365 0.3866; 0.6441 0.1378 0.6368; 0.6054 0.1350 0.8876; 0.5811 0.3955 0.1576; 0.6595 0.3924 0.4029; 0.5860 0.3920 0.6537; 0.6633 0.3906 0.9033; 0.6496 0.6357 0.1384; 0.6111 0.6401 0.3868; 0.6451 0.6374 0.6372; 0.6060 0.6368 0.8879; 0.5923 0.8924 0.1590; 0.6607 0.8939 0.4093; 0.5868 0.8925 0.6569; 0.6695 0.8931 0.9082; 0.8895 0.1243 0.1454; 0.8494 0.1201 0.3914; 0.8935 0.1155 0.6376; 0.8502 0.1198 0.8833; 0.8365 0.3688 0.1518; 0.9074 0.3624 0.4068; 0.8383 0.3664 0.6523; 0.9177 0.3571 0.9087; 0.8964 0.6294 0.1378; 0.8556 0.6184 0.3875; 0.8951 0.6186 0.6372; 0.8523 0.6091 0.8889; 0.8460 0.8849 0.1391; 0.9067 0.8620 0.4027; 0.8384 0.8611 0.6604; 0.9188 0.8430 0.9141"}}, "notes_on_the_results": {"doubts": ["A force of 0.07 eV/Å is left in the top of the route with the layers changing roles.", "In LDA the band with the layers changing roles settled on another way than in r²SCAN+rVV10, so its top (48.8 meV per formula unit) isn't counted as this route's barrier.", "In r²SCAN+rVV10 and PBEsol the band with the layers changing roles turns sharply at its highest image, which thus wasn't climbing when the band ended. So that barrier is only that image's height, and may be no saddle's."]}, "run_times": ["tighter r²SCAN+rVV10 relaxations of the phases in our DFT code, 12 runs (96 atoms): 44 to 489 s each on 8 vCPUs (AMD EPYC, Intel Xeon).", "one route's r²SCAN+rVV10 relaxations and elastic bands in our DFT code, with starts and steps from PET-MAD, 4 runs (96 atoms): 700 to 1,677 s each on 8 vCPUs (AMD EPYC, Intel Xeon).", "a search for paths with PET-MAD, and its r²SCAN+rVV10 saddles in our DFT code, 2 runs (96 atoms): 2,041 to 2,946 s each on 16 vCPUs (Intel Xeon).", "r²SCAN+rVV10 single points in our DFT code, with a search for lower electronic states and Bader charges (96 atoms): 2,168 s on 8 vCPUs (Intel Xeon).", "the phases, bands and saddle relaxed again in r²SCAN, in our DFT code, with steps from PET-MAD (96 atoms): 1,596 s on 8 vCPUs (Intel Xeon).", "tighter r²SCAN relaxations of the phases in our DFT code (96 atoms): 608 s on 8 vCPUs (Intel Xeon).", "r²SCAN single points in our DFT code, with a search for lower electronic states (96 atoms): 1,357 s on 8 vCPUs (Intel Xeon).", "the phases, bands and saddle relaxed again in PBEsol, in our DFT code, with steps from PET-MAD (96 atoms): 1,406 s on 8 vCPUs (Intel Xeon).", "tighter PBEsol relaxations of the phases in our DFT code (96 atoms): 212 s on 8 vCPUs (Intel Xeon).", "PBEsol single points in our DFT code, with a search for lower electronic states (96 atoms): 155 s on 8 vCPUs (Intel Xeon).", "the phases, bands and saddle relaxed again in LDA, in our DFT code, with steps from PET-MAD (96 atoms): 2,049 s on 8 vCPUs (Intel Xeon).", "tighter LDA relaxations of the phases in our DFT code (96 atoms): 133 s on 8 vCPUs (Intel Xeon).", "LDA single points in our DFT code, with a search for lower electronic states (96 atoms): 129 s on 8 vCPUs (AMD EPYC).", "HSE06 single points in our DFT code, with a search for lower electronic states (96 atoms): 2,818 s on 16 vCPUs (Intel Xeon).", "r²SCAN+rVV10 single points in our DFT code, with a search for lower electronic states and Berry phases (96 atoms): 1,075 s on 16 vCPUs (Intel Xeon).", "r²SCAN single points in our DFT code, with a search for lower electronic states and Berry phases (96 atoms): 4,709 s on 8 vCPUs (Intel Xeon).", "PBEsol single points in our DFT code, with a search for lower electronic states and Berry phases (96 atoms): 467 s on 8 vCPUs (Intel Xeon).", "LDA single points in our DFT code, with a search for lower electronic states and Berry phases (96 atoms): 500 s on 8 vCPUs (Intel Xeon).", "r²SCAN+rVV10 single points in our DFT code, with a search for lower electronic states, 3 runs (96 atoms): 96 to 315 s each on 16 vCPUs (AMD EPYC, Intel Xeon).", "HSE06 single points in our DFT code, with a search for lower electronic states (96 atoms): 63 s on one H100."]}